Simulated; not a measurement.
{"formula": "Rb3Sr2RhO6", "space_group": "C2/m", "property": "band gap", "method": {"name": "HSE06, without phonons or spin–orbit coupling", "program": "dft", "known_error": "In our one test on a magnet of a 4d or 5d metal HSE06's gap was about 2 eV wider than the measured one, and in 44 magnetic insulators of 3d metals it missed by 0.7 eV on average."}, "notes": ["The least direct gap is taken within one spin.", "HSE06's band edges were sought on its k-mesh, at points where the ground state's bands lie at or near their edges, and where its own levels pointed to a narrower gap. So a place that symmetry doesn't fix is usually taken from those bands, and is only rough.", "Coordinates of k are in the reciprocal axes of the conventional cell.", "The remaining notes are on the crystal's structure and ground state.", "r²SCAN can choose the wrong magnetic order, or give one to a crystal that really has none."], "caution": "Some of these results are doubtful; see the notes after them.", "values": {"band_gap_eV": 1.62, "gap_type": "indirect", "valence_top_at": "near k = (0.27, 0.67, 0.16)", "conduction_bottom_at": "zone-boundary point k = (0, 1, 0)", "least_direct_gap_eV": 1.69, "least_direct_gap_at": "near k = (0.25, 0.77, −0.24)"}, "structure": {"cell": {"a": 6.105, "b": 10.538, "c": 6.687, "beta": 107.71}, "sites": [["Rb", "2a", 0, 0, 0], ["Rb", "4g", 0, 0.3343, 0], ["Sr", "4h", 0, 0.1659, 0.5], ["Rh", "2d", 0, 0.5, 0.5], ["O", "4i", 0.2808, 0, 0.6832], ["O", "8j", 0.1957, 0.3636, 0.6778]], "relaxed_in": "r²SCAN", "starting_structure": "a calculated one from the Alexandria database"}, "ground_state": {"method": "r²SCAN", "program": "dft", "energy_above_hull_meV_per_atom": 31, "band_gap_eV": 0.28, "magnetic_order": "ferromagnetic", "kind_of_order_is_decided_in_this_method": false}, "notes_on_the_results": {"notes": ["Both edges belong to the minority spin.", "HSE06 can hold up moments and open a false gap in a compound of a 4d or 5d metal that is really a metal, as many ruthenates and molybdates are.", "The remaining notes are on the crystal's structure and ground state.", "The magnetic order is undecided, since the lowest states are too close to rank with confidence.", "The gap depends on the order: in r²SCAN and on the same k-points, another state, with opposed spins and no net moment, has a gap that is 0.15 eV wider.", "A distortion to a lower symmetry strains the crystal by up to 0.3% and shifts atoms by up to 0.05 Å, which is averaged out in the structure that is given.", "The ground state leaves out spin–orbit coupling, which is strong on Rh, and can change or remove the moments, and with them the order and any gap."]}, "run_times": {"this_property": ["HSE06 single point with band energies (12 atoms, 48 k-points, bands at 12 k-points, spin-polarised): 75 s on 16 vCPUs (Intel Xeon)."]}}